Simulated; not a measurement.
{"formula": "Ni3Fe2Ti(PO4)6", "space_group": "R3", "property": "relaxed structure and formation energy", "method": {"name": "r²SCAN+U (U = 2.4 eV on Ni, 2.5 eV on Fe and 1.4 eV on Ti)", "program": "dft", "known_error": "On oxides and halides with a U in our tests, it missed measured formation enthalpies by 0.03 eV per atom and volumes by 1% on average. Its competing phases and elements may have used any of our builds. Put on one zero, their energies agreed within 0.13 meV per atom in nine of ten, but about one magnetic run in fifty ended in another state."}, "notes": ["A learned potential took the relaxation's first steps, and DFT finished it. No distortion of lower symmetry was looked for, except any that an order of spins or orbitals brings, so the crystal may be unstable against one.", "The hull is built from a list of measured and predicted phases of these elements, in the same method. Most of those were relaxed by a learned potential and then loosely by DFT, which in a few left the potential's cell as it was.", "The energies of the metals with a U, and of O₂, F₂ and Cl₂, each have a shift that is fitted to measured formation enthalpies.", "A label such as Ni1 counts that element's sites, in the structure's order.", "The formation energy is relative to Ni's fitted energy, Fe's fitted energy, Ti's fitted energy, black P (measured enthalpies usually start from red P or else from white P, which lies higher) and O₂'s fitted energy.", "Its gap is called direct or indirect in the zone of the magnetic cell, which is twice as large as the crystal's primitive cell and folds its bands.", "In our tests on oxides, the gap in r²SCAN with a U missed measured ones by 0.5 eV on average, and was about as often too wide as too narrow.", "r²SCAN+U can choose the wrong magnetic order, or give one to a crystal that really has none."], "caution": "Some of these results are doubtful; see the notes after them.", "values": {"formation_energy_eV_per_atom": -2.111, "energy_above_hull_meV_per_atom": 110, "band_gap_eV": 0.07, "gap_is_direct": true, "least_direct_gap_eV": 0.07, "density_g_per_cm3": 3.54, "volume_Å3_per_atom": 11.79, "magnetic_order": "antiferromagnetic", "kind_of_order_is_decided_in_this_method": false, "net_moment_μB_per_formula_unit": 0.0, "dimensions_of_bonding": 3, "is_polar": true, "nearest_neighbours_Å": {"P–O": 1.5, "Ti–O": 1.85, "Ni–O": 1.94, "Fe–O": 2.02}, "neighbours": {"Ni1 and Ni2": "6 O at 1.94 to 2.11 Å [NiO₆ octahedron, angles 77 to 100°]", "Ni3": "6 O (3 at 1.94 and 3 at 2.05 Å) [NiO₆ octahedron, angles 77 to 100°]", "Fe1 and Fe2": "6 O at 2.02 to 2.10 Å [FeO₆ octahedron, angles 74 to 105°]", "Ti": "6 O (3 at 1.85 and 3 at 2.06 Å) [TiO₆ octahedron, uneven bonds, angles 75 to 99°]", "P1 and P2": "4 O at 1.50 to 1.58 Å", "O1": "1 P at 1.58 Å, 1 Ti at 2.06 Å and 1 Fe at 2.10 Å", "O2, O7 and O8": "1 P at 1.55 to 1.56 Å, 1 Fe at 2.02 to 2.06 Å and 1 Ni at 2.05 to 2.11 Å", "O3, O5 and O6": "1 P at 1.50 to 1.51 Å and 1 Ni at 1.94 to 1.96 Å (P–O–Ni 147 to 152°)", "O4": "1 P at 1.54 Å and 1 Ti at 1.85 Å (P–O–Ti 154°)"}, "shortest_distances_of_other_pairs_Å": {"Ni–Fe": 2.82, "Fe–Ti": 2.98}, "lowest_mixture_of_other_formulas": [{"formula": "Ni3Fe4(PO4)6", "space_group": "P-1", "share_of_atoms": 0.514, "formation_energy_eV_per_atom": -2.129, "structure_is_from": "the Materials Project"}, {"formula": "TiP2O7", "space_group": "P2_1/c", "share_of_atoms": 0.278, "formation_energy_eV_per_atom": -2.761, "structure_is_by_analogy": true}, {"formula": "Ni3(PO4)2", "space_group": "P2_1/c", "share_of_atoms": 0.181, "formation_energy_eV_per_atom": -1.996, "structure_is_from": "the Materials Project"}, {"formula": "O2", "share_of_atoms": 0.028}], "energy_above_that_mixture_meV_per_atom": 110}, "structure": {"cell": {"a": 8.557, "c": 20.073}, "sites": [["Ni", "3a", 0, 0, 0], ["Ni", "3a", 0, 0, 0.2167], ["Ni", "3a", 0, 0, 0.5001], ["Fe", "3a", 0, 0, 0.3584], ["Fe", "3a", 0, 0, 0.8596], ["Ti", "3a", 0, 0, 0.7114], ["P", "9b", -0.0001, 0.7023, 0.1079], ["P", "9b", 0.0378, 0.3686, 0.2724], ["O", "9b", 0.0065, 0.8337, 0.784], ["O", "9b", 0.0063, 0.1791, 0.2898], ["O", "9b", 0.0041, 0.8004, 0.1709], ["O", "9b", 0.0176, 0.1975, 0.6669], ["O", "9b", 0.1424, 0.6818, 0.7132], ["O", "9b", 0.153, 0.4497, 0.2115], ["O", "9b", 0.164, 0.6744, 0.096], ["O", "9b", 0.1685, 0.4809, 0.5934]], "relaxed_in": "r²SCAN+U (U = 2.4 eV on Ni, 2.5 eV on Fe and 1.4 eV on Ti)", "before_relaxation": {"source": "a calculated one from the Materials Project", "space_group": "R3", "cell": {"a": 8.654, "c": 20.327}, "sites": [["Ni", "3a", 0, 0, 0], ["Ni", "3a", 0, 0, 0.2129], ["Ni", "3a", 0, 0, 0.4983], ["Fe", "3a", 0, 0, 0.3563], ["Fe", "3a", 0, 0, 0.8575], ["Ti", "3a", 0, 0, 0.7082], ["P", "9b", 0.0011, 0.6999, 0.1051], ["P", "9b", 0.0338, 0.3667, 0.2709], ["O", "9b", 0.0037, 0.8325, 0.7816], ["O", "9b", 0.0133, 0.182, 0.2884], ["O", "9b", 0.0128, 0.8007, 0.1681], ["O", "9b", 0.0232, 0.1993, 0.6638], ["O", "9b", 0.1414, 0.6828, 0.7116], ["O", "9b", 0.1418, 0.4499, 0.209], ["O", "9b", 0.1619, 0.669, 0.0927], ["O", "9b", 0.165, 0.4883, 0.5939]]}}, "notes_on_the_results": {"notes": ["Through its 6 O, each Ni shares a face with 1 Fe, and corners with 6 P. Through its 6 O, Fe1 shares faces with 2 Ni, and corners with 6 P. Through its 6 O, Fe2 shares faces with 1 Ni and 1 Ti, and corners with 6 P. Through its 6 O, Ti shares a face with 1 Fe, and corners with 6 P. Through its 4 O, each P shares corners with 3 Ni, 2 Fe and 1 Ti.", "No other structure of this formula was found to lie lower.", "The magnetic order is undecided, since the lowest states are too close to rank with confidence.", "The Fe ions lie on a symmetry axis and, by a rough count from the net moment, may have their d level partly filled, and no run started from a Jahn–Teller distortion that alternates from ion to ion. So r²SCAN+U could have missed a gap that needs such a distortion, or an order of the orbitals or charges.", "Occupations of the d shells' natural orbitals, out of 1 for each spin, with U = 2.5 eV on Fe and 2.4 eV on Ni and 1.4 eV on Ti: Ni1, majority 1.00 × 3, 0.99 × 2 and minority 0.98, 0.95 × 2, 0.14 × 2; Ni2, majority 1.00 × 3, 0.99 × 2 and minority 0.99, 0.95 × 2, 0.14 × 2; Ni3, majority 1.00 × 3, 0.92 × 2 and minority 1.00 × 2, 0.99, 0.15 × 2; Fe1, majority 1.00, 0.99 × 4 and minority 0.21 × 2, 0.10 × 2, 0.07. Other sites are left out.", "The electrons with a U may settle in several states, and this is the lowest that a search found in this cell."]}, "run_times": {"relaxation_and_ground_state": ["The learned potential PET-OMat, first guess at the structure, which DFT may not use (36 atoms): 10 s on 4 vCPUs (Intel Xeon).", "r²SCAN+U single point, 55 runs: from 10 s (36 atoms, 50 k-points, light settings) to 4.5 min (72 atoms, 108 k-points, spin-polarised) on 16 vCPUs, summing to 62 min.", "r²SCAN+U search for the lowest filling of the orbitals, 2 runs (spin-polarised, light settings): 2.0 min (72 atoms, 4 k-points) and 8.1 min (36 atoms, 9 k-points) on 4 vCPUs (Intel Xeon).", "r²SCAN+U relaxation, 5 runs (spin-polarised): from 68 s (72 atoms, 49 k-points, 2 steps) to 2.0 min (36 atoms, 98 k-points, 8 steps) on 16 vCPUs (Intel Xeon), summing to 8.2 min.", "r²SCAN+U single point with band energies, 3 runs (72 atoms, 108 k-points, spin-polarised): from 2.4 min (bands at 15 k-points) to 4.2 min (bands at 17 k-points) on 16 vCPUs (Intel Xeon), summing to 11 min.", "Together these used 22 vCPU-hours."]}}